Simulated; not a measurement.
{"formula": "BaLaGa", "space_group": "P4/nmm", "property": "Bader charges", "method": {"name": "r²SCAN, with Bader's analysis of the density", "program": "our DFT code", "known_error": "In our tests on over 100 crystals, our DFT code's and VASP's mean charges of an element differed by 0.01 e in the median, and by about 0.3 e at most, in perchlorates, where our DFT code's match a calculation with all the electrons."}, "notes": ["A Bader charge is not an oxidation state: in a salt it's usually smaller, and in an alloy it also counts how the atoms share the space.", "Our own script averages the atoms' charges, and gives any maximum of the density on a bond between two like atoms of a non-metal or metalloid to those atoms.", "Electrons between the atoms, as in an electride, count as an atom's unless the density has a maximum there."], "structure": {"origin_choice": 2, "cell": {"a": 5.235, "c": 8.053}, "sites": [["Ba", "2c", 0.25, 0.25, 0.3743], ["La", "2a", 0.75, 0.25, 0], ["Ga", "2c", 0.25, 0.25, 0.7823]], "relaxed_in": "r²SCAN", "starting_structure": "a calculated one from the Alexandria database"}, "values": {"mean_charges_e": {"Ba": 1.02, "La": 0.96, "Ga": -1.99}, "mean_basin_volumes_Å3": {"Ba": 35.3, "La": 29.2, "Ga": 45.9}}, "ground_state": {"method": "r²SCAN", "program": "our DFT code", "energy_above_hull_meV_per_atom": 32, "magnetic_order": "none"}, "run_times": {"this_property": ["Our DFT code, r²SCAN single point with Bader charges (6 atoms, 384 k-points): 19 s on 4 vCPUs (AMD EPYC)."]}}